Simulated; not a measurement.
{"formula": "Bi12TiO20", "space_group": "I23", "property": "point defect", "of": {"defect": "Bi vacancy"}, "method": {"name": "HSE06 supercell at one k-point, with the atoms held where r²SCAN left them after a search in PBEsol, and corrected for its size", "program": "VASP 6.6.1, with our DFT code for the band gap and the permittivities, and pydefect 0.10.1 for the correction", "known_error": "This sort of defect wasn't checked systematically, but donors' levels deeper than 0.1 eV were 0.3 eV from measured ones on average, and anion vacancies' 0.5 eV."}, "notes": ["At a charge of −1 or above, the vacancy's holes can bond the anions around it in many ways. So further starting structures brought those anions together, or moved one towards the empty site. The most promising new structures, if any, were also relaxed in r²SCAN, and count where it finds them clearly lower. A still lower one isn't ruled out.", "Each charge's spin was chosen at a k-point that splits degenerate levels, and in PBEsol unless another came close there, so a higher one may be the true one. Only the nearest neighbours are listed, so longer bonds may be left out.", "In such a compound of Bi and Ti, HSE06's gap may be too wide as well as too narrow, and the levels' depths err with it.", "The remaining notes are on the crystal's structure and ground state.", "With spin–orbit coupling a gap in r²SCAN is usually too narrow, so it needn't be nearer the real one than the gap without."], "caution": "Some of these results are doubtful; see the notes after them.", "structure": {"cell": {"a": 10.216}, "sites": [["Bi", "24f", 0.0159, 0.1769, 0.3189], ["Ti", "2a", 0, 0, 0], ["O", "8c", 0.1932, 0.1932, 0.1932], ["O", "8c", 0.3967, 0.3967, 0.3967], ["O", "24f", 0.0125, 0.3667, 0.7479]], "relaxed_in": "r²SCAN", "starting_structure": "a calculated one from the Materials Project"}, "values": {"host_band_gap_eV": 3.53, "stable_charges": null, "transition_levels": [{"charges": "+2/+1", "above_valence_band_eV": 0.62, "below_conduction_band_eV": 2.91}, {"charges": "+1/0", "above_valence_band_eV": 1.22, "below_conduction_band_eV": 2.31}, {"charges": "0/-3", "above_valence_band_eV": null, "below_conduction_band_eV": null}]}, "ground_state": {"method": "r²SCAN", "program": "our DFT code", "energy_above_hull_meV_per_atom": 0, "magnetic_order": "none"}, "notes_on_the_results": {"notes": ["Charges from +3 to −3 were calculated, in a supercell of 66 atoms whose images lie 10.2 Å apart. There, at one mean-value k-point, away from Γ, VASP relaxed 41 defect structures with PBEsol, and then, with r²SCAN, the best at each charge that the defect held. A relaxation stops, often at its first step in the second functional, once it is predicted to gain under 4 meV more in the first or 8 meV in the second, and that gain is counted. One that runs out of steps may have up to 50 meV left. The size correction (after Kumagai and Oba) uses a static permittivity of 42.", "VASP then ran HSE06 on six of the defect's structures and on the perfect cell, with the atoms held. Those are the states that were stable in r²SCAN or might become so, and the hybrid hasn't tested any other charge. The valence-band top is the perfect cell's highest level, moved by r²SCAN's step from its k-point to the true top, and the gap of 3.5 eV is HSE06's by our DFT code. These values leave out spin–orbit coupling, which narrows the ground state's gap by 0.29 eV.", "The study in r²SCAN has these doubts. The closed shell at a charge of −1 came out unstable beside a stable open one, from whose structure it wasn't started. So a lower form or spin of it may have been missed, and its energy and levels aren't settled. The hybrid ran only on its structures, so a level beside a charge of −1 isn't settled here either.", "As the Fermi level rises through the gap, the defect's charge seems to go from +2 to +1, then 0, then −3. (+2/+1) lies 0.62 eV above the valence-band top and 2.91 eV below the conduction-band bottom. (+1/0) lies 1.22 eV above the valence-band top and 2.31 eV below the conduction-band bottom. (0/−3) isn't settled, and came out 1.28 eV above the valence-band top and 2.25 eV below the conduction-band bottom. It takes more than one electron at once (negative U), and there the charge −1 lies 0.46 eV higher and −2 lies 0.47 eV higher.", "Counting from the valence-band top, the study from r²SCAN's energies, in the same gap, has (+2/+1) at 0.57 eV; (+1/0) at 1.12 eV; (0/−3) at 1.16 eV. Not all of that study's levels are settled.", "At a charge of −3, its 3 nearest O (at first 2.08 to 2.23 Å away) move about 0.3 Å outwards. At a charge of 0, with one unpaired electron and 94% of the atoms' spin on two O, one O atom nearby moves 2.3 Å, and then has 1 O at 1.33 Å. At a charge of +1, with two unpaired electrons and 93% of the atoms' spin on two O, one O atom nearby moves 1.2 Å towards the site, and then has 1 O at 1.24 Å, while one other O atom moves 0.9 Å towards the site. At a charge of +2, with one unpaired electron and 78% of the atoms' spin on two O, one O atom nearby moves 2.1 Å, into the empty site, and then has 2 O at 1.35 to 1.38 Å.", "At a charge of +1, HSE06 leaves a force of 1.8 eV/Å, net of any in the perfect cell, on an atom, so that state might gain up to some tenths of an eV by relaxing.", "The remaining notes are on the crystal's structure and ground state.", "The ground state's band edges weren't searched for again with spin–orbit coupling, so its gap with that may be too wide.", "Without spin–orbit coupling, a wide gap in r²SCAN of an oxide of Bi is typically within about 10% of the measured edge of absorption."]}, "run_times": {"this_property": ["Our DFT code, r²SCAN single point (33 atoms, 5×5×5 k-mesh): 18 s on 16 vCPUs (AMD EPYC).", "Our DFT code, HSE06 single point with band energies (33 atoms, 3×3×3 k-mesh, bands at 2 k-points): 2.4 min on 16 vCPUs (AMD EPYC).", "Our DFT code, r²SCAN single point with band energies (33 atoms, 32 k-points, bands at 4 k-points): 29 s on 4 vCPUs (AMD EPYC).", "Our DFT code, r²SCAN DFPT Γ-point phonons, permittivity and Born charges with their ground state (33 atoms, 3×3×3 k-mesh, further k-points of its own for the field's response): 3.2 min on 16 vCPUs (AMD EPYC).", "pydefect, finite-size charge corrections, 61 runs: 2 to 6 s each on 4 vCPUs (AMD EPYC), summing to 2.8 min.", "Its runs, timed or not, include those on the perfect crystal, and the semilocal search for the defect's structures."]}}